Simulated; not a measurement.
{"formula": "Ag2Cd3P10", "space_group": "R3m", "property": "relaxed structure and formation energy", "method": {"name": "r²SCAN", "program": "dft", "known_error": "On compounds other than oxides and halides in our tests, it missed measured formation enthalpies by 0.06 eV per atom and volumes by 1.6% on average. Its competing phases and elements may have used any of our builds. Put on one zero, their energies agreed within 0.13 meV per atom in nine of ten, but about one magnetic run in fifty ended in another state."}, "notes": ["A learned potential took the relaxation's first steps, and DFT finished it. No distortion of lower symmetry was looked for, except any that an order of spins or orbitals brings, so the crystal may be unstable against one.", "The hull is built from a list of measured and predicted phases of these elements, in the same method. Most of those were relaxed by a learned potential and then loosely by DFT, which in a few left the potential's cell as it was.", "In our tests the cohesive energies of 22 transition metals missed by 0.4 eV per atom on average, and a compound carries its elements' errors in proportion.", "A label such as Ag1 counts that element's sites, in the structure's order.", "The formation energy is relative to fcc Ag, hcp Cd and black P (measured enthalpies usually start from red P or else from white P, which lies higher).", "Our list of phases has no other structure of this formula, so none was compared.", "The gap in r²SCAN is typically 20 to 30% too narrow, by our tests."], "structure": {"cell": {"a": 7.642, "c": 18.471}, "sites": [["Ag", "3a", 0, 0, 0], ["Ag", "3a", 0, 0, 0.4004], ["Cd", "9b", 0.1288, 0.8712, 0.8713], ["P", "3a", 0, 0, 0.5343], ["P", "9b", 0.1598, 0.8402, 0.7293], ["P", "9b", 0.1773, 0.8227, 0.2408], ["P", "9b", 0.1782, 0.8218, 0.3592]], "relaxed_in": "r²SCAN", "before_relaxation": {"source": "a guess, made by putting other elements into another crystal's structure, and relaxing or resizing it with learned potentials", "space_group": "R3m", "cell": {"a": 7.65, "c": 18.479}, "sites": [["Ag", "3a", 0, 0, 0], ["Ag", "3a", 0, 0, 0.401], ["Cd", "9b", 0.1296, 0.8704, 0.8723], ["P", "3a", 0, 0, 0.5366], ["P", "9b", 0.1601, 0.8399, 0.7301], ["P", "9b", 0.1774, 0.8226, 0.2423], ["P", "9b", 0.1795, 0.8205, 0.3603]]}}, "values": {"formation_energy_eV_per_atom": -0.157, "energy_above_hull_meV_per_atom": 0, "cohesive_energy_eV_per_atom": 3.01, "band_gap_eV": 1.19, "gap_is_direct": false, "least_direct_gap_eV": 1.36, "density_g_per_cm3": 4.6, "volume_Å3_per_atom": 20.76, "magnetic_order": "none", "dimensions_of_bonding": 3, "is_polar": true, "nearest_neighbours_Å": {"P–P": 2.19, "Ag–P": 2.47, "Cd–P": 2.63}, "neighbours": {"Ag1": "3 P at 2.57 Å and 3 Cd at 2.92 Å", "Ag2": "4 P (1 at 2.47 and 3 at 2.48 Å) [AgP₄ tetrahedron]", "Cd": "3 P (2 at 2.63 and 1 at 2.66 Å), 1 Ag at 2.92 Å and 2 Cd at 2.95 Å", "P1 and P4": "3 P at 2.19 Å and 1 Ag at 2.47 to 2.48 Å", "P2": "2 P at 2.19 Å (108° apart), 1 Ag at 2.57 Å and 1 Cd at 2.66 Å", "P3": "2 P at 2.19 Å (109° apart) and 2 Cd at 2.63 Å"}, "lowest_mixture_of_other_formulas": [{"formula": "CdP2", "space_group": "P4_12_12", "share_of_atoms": 0.6, "formation_energy_eV_per_atom": -0.203, "structure_is_from": "the Materials Project"}, {"formula": "Ag3P11", "space_group": "Cm", "share_of_atoms": 0.339, "formation_energy_eV_per_atom": -0.06, "structure_is_from": "the Materials Project"}, {"formula": "Ag", "share_of_atoms": 0.061}], "energy_above_that_mixture_meV_per_atom": -14}, "notes_on_the_results": {"notes": ["Through its 3 P, Ag1 shares corners with 3 Cd. Through its 4 P, Ag2 shares no corner. Through its 3 P, Cd shares corners with 1 Ag and 2 Cd (Cd–P–Cd 126°).", "The relaxed crystal is itself among the listed phases, one built by analogy with a form of Cu₂Cd₃P₁₀.", "No moments survive from a start with parallel spins.", "The band gap is indirect, from a point near k = (0.21, 0.26, 1.45) to the zone-boundary point k = (0, 0.5, 1). At their nearest, the two edges' k-points lie 0.27 Å⁻¹ apart. The least direct gap lies at the zone-boundary point k = (0, 0.5, 1). Here k is in the reciprocal axes of the conventional cell."]}, "run_times": {"relaxation_and_ground_state": ["The learned potential PET-MAD, first guess at the structure, which DFT may not use (15 atoms): 12 s on 4 vCPUs (Intel Xeon).", "r²SCAN single point, 2 runs (15 atoms): 16 s (3×3×3 k-mesh, spin-polarised) and 17 s (5×5×5 k-mesh) on 4 vCPUs (Intel Xeon).", "r²SCAN relaxation (15 atoms, 3×3×3 k-mesh, 6 steps): 21 s on 4 vCPUs (Intel Xeon).", "r²SCAN single point with band energies, 3 runs (15 atoms, 3×3×3 k-mesh): from 21 s (bands at 33 k-points) to 30 s (bands at 23 k-points) on 4 vCPUs (Intel Xeon), summing to 72 s.", "Together these used 9.2 vCPU-minutes."]}}